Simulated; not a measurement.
{"formula": "Ti6Co2Ni", "space_group": "Fmmm", "property": "magnetic moments under pressure", "method": {"name": "r²SCAN, from cells of slightly less and more volume with the shape and atoms relaxed, at 0 K", "program": "dft", "known_error": "In our tests of r²SCAN on three strongly magnetic metals, the net moment's fall with pressure was within 12% of the measured one in two of them, but three times too small in YFe₂, and in 29 crystals whose d ln m/d ln V was 1 or more, another meta-GGA found no magnetic order in half, and typically differed by a factor of two in the rest."}, "notes": ["The remaining notes are on the crystal's structure and ground state.", "r²SCAN puts the magnetic metals Cr, Fe and Co too low in energy beside many of their compounds, so one that has been made can seem unstable, most of all where that element is among its competing phases.", "r²SCAN can give a metal moments that are too large, or that the real one lacks, and can choose the wrong order."], "structure": {"cell": {"a": 4.231, "b": 9.684, "c": 12.696}, "sites": [["Ti", "8h", 0, 0.3432, 0], ["Ti", "16m", 0, 0.1558, 0.1678], ["Co", "8i", 0, 0, 0.3345], ["Ni", "4a", 0, 0, 0]], "relaxed_in": "r²SCAN", "starting_structure": "a guess, made by putting other elements into another crystal's structure, and relaxing or resizing it with learned potentials"}, "values": {"log_moment_slope_with_log_volume": 2.26, "hydrostatic_bulk_modulus_GPa": 142}, "ground_state": {"method": "r²SCAN", "program": "dft", "energy_above_hull_meV_per_atom": 17, "magnetic_order": "ferromagnetic"}, "notes_on_the_results": {"notes": ["With 2% less and more volume (steps of 0.02 in ln V), and the shape and atoms relaxed, in the same magnetic order, the pressure changes by +2.95 and −2.72 GPa, which is a bulk modulus of 142 GPa. Each 1% of volume changes a by 0.31%, b by 0.38% and c by 0.31%.", "The integral of the spin density's size, which is 0.48 μB per atom, changes by −4.51% when squeezed and by +4.53% when stretched, so d ln m/d ln V is 2.26. The net moment changes by −0.012 and +0.008 μB per formula unit."]}, "run_times": {"this_property": ["r²SCAN relaxation in a fixed cell, 8 runs (9 atoms, 768 k-points, spin-polarised): from 19 s (2 steps) to 42 s (3 steps) on 16 vCPUs (AMD EPYC), summing to 4.0 min."]}}